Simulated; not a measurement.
{"formula": "Ba2YCu4O8", "space_group": "Cmmm", "property": "relaxed structure and ground state", "method": {"name": "rev-vdW-DF2", "program": "VASP 6.6.1", "in_general": "The crystal is relaxed with density functional theory in VASP, a plane-wave PAW code, using rev-vdW-DF2, a nonlocal van der Waals functional, with spin. DFT starts from a learned potential's guess (PET-MAD or PET-OMat) where that lies near the starting structure, and from the starting structure too where the guess goes far. A few collinear magnetic orders are tried wherever a moment survives, and the relaxation keeps the starting symmetry unless such an order lowers it. All this is at 0 K, for perfectly ordered crystals, without zero-point energy, spin–orbit coupling or a Hubbard U. VASP gives the energies, forces and stresses, and our own optimiser moves the atoms and the cell, with the stress corrected for the finite cutoff."}, "values": {"volume_Å3_per_atom": 13.48, "density_g_per_cm3": 6.12, "formation_energy_eV_per_atom": -1.842, "band_gap_eV": 0.0, "magnetic_order": "none"}, "structure": {"cell": {"a": 3.89, "b": 27.043, "c": 3.844}, "sites": [["Ba", "4i", 0, 0.1359, 0], ["Y", "2a", 0, 0, 0], ["Cu", "4j", 0, 0.287, 0.5], ["Cu", "4j", 0, 0.4382, 0.5], ["O", "4i", 0, 0.4476, 0], ["O", "4j", 0, 0.0527, 0.5], ["O", "4j", 0, 0.2172, 0.5], ["O", "4j", 0, 0.3551, 0.5]], "relaxed_in": "rev-vdW-DF2", "starting_structure": "a measured one from the Crystallography Open Database", "before_relaxation": {"space_group": "Cmmm", "cell": {"a": 3.871, "b": 27.231, "c": 3.84}, "sites": [["Ba", "4i", 0, 0.135, 0], ["Y", "2a", 0, 0, 0], ["Cu", "4j", 0, 0.287, 0.5], ["Cu", "4j", 0, 0.4386, 0.5], ["O", "4i", 0, 0.4475, 0], ["O", "4j", 0, 0.0521, 0.5], ["O", "4j", 0, 0.2182, 0.5], ["O", "4j", 0, 0.3544, 0.5]]}}, "measured": ["Measured at 295 K: a = 3.871 Å, b = 27.231 Å and c = 3.840 Å (Lightfoot et al., Acta Crystallographica C, 1991; COD 1000031). The relaxed volume is 0.1% smaller. In the measured cell, the relaxed fractional coordinates put every atom within 0.03 Å of its measured place."], "notes_on_the_results": {"notes": ["Relaxed Ba₂YCu₄O₈: space group Cmmm, 15 atoms in the primitive cell, 13.48 Å³ per atom, 6.12 g/cm³", "Neighbours: Ba has 10 O at 2.75 to 2.98 Å. Y has 8 O (4 at 2.39 and 4 at 2.41 Å) [YO₈ cube]. Cu1 has 4 O (1 at 1.84, 1 at 1.89 and 2 at 1.95 Å) [CuO₄ square, angles 87 to 93°]. Cu2 has 5 O (2 at 1.94, 2 at 1.96 and 1 at 2.25 Å) [CuO₅ square pyramid]. O1 and O2 have 2 Cu at 1.94 to 1.96 Å (165° apart), 2 Y at 2.39 to 2.41 Å and 2 Ba at 2.96 to 2.98 Å. O3 has 3 Cu (1 at 1.89 and 2 at 1.95 Å) and 2 Ba at 2.92 Å. O4 has 2 Cu at 1.84 and 2.25 Å (180° apart) and 4 Ba at 2.75 Å. The shortest Cu–Cu distance is 2.79 Å, Y–Cu 3.20 Å, Ba–Cu 3.39 Å, Ba–Y 3.67 Å, Ba–Ba 3.84 Å and Y–Y 3.84 Å.", "Formation energy: −1.842 eV per atom, from bcc Ba (space group Im-3m), hcp Y (space group P6_3/mmc), fcc Cu (space group Fm-3m) and O₂ molecules.", "Magnetism: no moments. No lower state came from starting with parallel or opposed spins. The first, coarse run had moments, which died in the relaxation.", "Band gap (rev-vdW-DF2): none, so it is a metal. The density of states at the Fermi level, averaged over about 0.1 eV, is 0.25 per eV per atom."]}, "run_times": {"this_calculation": ["VASP, rev-vdW-DF2 single point, 13 runs: from 47 s (15 atoms, 30 k-points, spin-polarised, light settings) to 7.8 min (30 atoms, 70 k-points, spin-polarised, light settings) on 32 vCPUs, summing to 36 min.", "The learned potential PET-OMat, finite-difference Hessian to precondition DFT's relaxation, 3 runs (15 atoms): 9 to 10 s each on 4 vCPUs (AMD EPYC), summing to 28 s.", "VASP, rev-vdW-DF2 relaxation, 3 runs (15 atoms, 3 steps): from 5.8 min (200 k-points) to 8.2 min (112 k-points, spin-polarised) on 32 vCPUs, summing to 20 min.", "VASP, rev-vdW-DF2 single point with band energies (15 atoms, 196 k-points, bands at 129 k-points): 4.2 min on 32 vCPUs (AMD EPYC).", "Together these used 32 vCPU-hours."]}}